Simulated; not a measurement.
{"formula": "RbSnBrCl2", "space_group": "P2_1/m", "property": "relaxed structure and formation energy", "method": {"name": "r²SCAN+rVV10", "program": "dft"}, "notes": ["The values with spin–orbit coupling rest on a further run, with no atom moved. All the others leave it out.", "The hull is built from a list of measured and predicted phases of these elements, in the same method. Most of those were relaxed by a learned potential and then loosely by DFT, which in a few left the potential's cell as it was.", "The formation energy is relative to bcc Rb, grey Sn, solid Br₂ and Cl₂ molecules.", "Our list of phases has no other structure of this formula, so none was compared.", "The gap of a halide in r²SCAN+rVV10 is typically 25 to 35% too narrow, by our tests."], "structure": {"cell": {"a": 5.971, "b": 7.034, "c": 8.019, "beta": 104.9}, "sites": [["Rb", "2e", 0.1791, 0.25, 0.3106], ["Sn", "2e", 0.4022, 0.25, 0.8896], ["Br", "2e", 0.8509, 0.25, 0.8696], ["Cl", "4f", 0.3056, 0.5059, 0.6689]], "relaxed_in": "r²SCAN+rVV10", "before_relaxation": {"source": "a calculated one, made by putting other elements into a structure from the Materials Project or the Crystallography Open Database and relaxing it with the learned potential PET-OMat", "space_group": "P2_1/m", "cell": {"a": 6.067, "b": 7.412, "c": 8.574, "beta": 106.45}, "sites": [["Rb", "2e", 0.1684, 0.25, 0.3208], ["Sn", "2e", 0.4197, 0.25, 0.8807], ["Br", "2e", 0.8767, 0.25, 0.8859], ["Cl", "4f", 0.3247, 0.5003, 0.6721]]}}, "values": {"formation_energy_eV_per_atom": -1.564, "energy_above_hull_meV_per_atom": 12, "cohesive_energy_eV_per_atom": 3.24, "band_gap_eV": 3.1, "gap_is_direct": false, "least_direct_gap_eV": 3.15, "density_g_per_cm3": 3.62, "volume_Å3_per_atom": 32.55, "magnetic_order": "none", "formation_energy_with_spin_orbit_eV_per_atom": -1.559, "band_gap_with_spin_orbit_eV": 3.05, "least_direct_gap_with_spin_orbit_eV": 3.09, "dimensions_of_bonding": 3, "is_polar": false, "nearest_neighbours_Å": {"Sn–Cl": 2.49, "Sn–Br": 2.72, "Rb–Cl": 3.31}, "neighbours": {"Rb": "6 Cl (2 at 3.31, 2 at 3.41 and 2 at 3.49 Å) and 3 Br (1 at 3.57 and 2 at 3.79 Å)", "Sn": "2 Cl at 2.49 Å and 2 Br at 2.72 and 3.25 Å [SnCl₂Br₂, all to one side, with angles of 85, 91, 93 and 174°]", "Br": "2 Sn at 2.72 and 3.25 Å and 3 Rb (1 at 3.57 and 2 at 3.79 Å)", "Cl": "1 Sn at 2.49 Å and 3 Rb (1 at 3.31, 1 at 3.41 and 1 at 3.49 Å)"}, "shortest_distances_of_other_pairs_Å": {"Rb–Sn": 3.93, "Sn–Sn": 3.98}, "lowest_mixture_of_other_formulas": [{"formula": "Rb4Sn3Br8Cl2", "space_group": "Cmc2_1", "share_of_atoms": 0.425, "formation_energy_eV_per_atom": -1.497, "structure_is_from": "OQMD"}, {"formula": "RbSnCl3", "space_group": "P2_1/c", "share_of_atoms": 0.375, "formation_energy_eV_per_atom": -1.691, "structure_is_by_analogy": true}, {"formula": "RbSn2Cl5", "space_group": "I4/mcm", "share_of_atoms": 0.2, "formation_energy_eV_per_atom": -1.53, "structure_is_by_analogy": true}], "energy_above_that_mixture_meV_per_atom": 12}, "notes_on_the_results": {"notes": ["DFT reaches this structure both by itself and after a learned potential has taken the relaxation's first steps. No distortion of lower symmetry was looked for, except any that an order of spins or orbitals brings, so the crystal may be unstable against one.", "Through its 2 Br and 2 Cl, Sn shares corners with 2 Sn (Sn–Br–Sn 174°). That count leaves out Rb.", "No moments survive from a start with parallel spins.", "The band gap is indirect, from a point near k = (0.5, 0.37, −0.03) to a point near k = (0.5, 0.17, −0.5). The least direct gap lies at a point near k = (0.5, 0.17, −0.5). Here k is in the reciprocal axes of the conventional cell."], "on_the_method": {"known_error": "On compounds with a large volume per atom in our tests, it missed measured formation enthalpies by 0.06 eV per atom and volumes by 1.7% on average. Its competing phases and elements may have used any of our builds. Put on one zero, their energies agreed within 0.13 meV per atom in nine of ten, but about one magnetic run in fifty ended in another state."}}, "run_times": {"relaxation_and_ground_state": ["The learned potential PET-MAD, first guess at the structure, which DFT may not use (10 atoms): 16 s on 4 vCPUs (AMD EPYC).", "r²SCAN+rVV10 single point, 3 runs (10 atoms): from 8 s (24 k-points) to 31 s (24 k-points, spin-polarised) on 4 vCPUs, summing to 51 s.", "r²SCAN+rVV10 single point (10 atoms, 120 k-points): 7 s on 16 vCPUs (AMD EPYC).", "r²SCAN+rVV10 relaxation, 2 runs (10 atoms, 7 steps): 13 s (24 k-points) and 14 s (30 k-points) on 16 vCPUs (AMD EPYC).", "r²SCAN+rVV10 relaxation (10 atoms, 24 k-points, 2 steps): 8 s on 4 vCPUs (AMD EPYC).", "r²SCAN+rVV10 single point with band energies (10 atoms, 30 k-points, bands at 77 k-points): 11 s on 16 vCPUs (AMD EPYC).", "r²SCAN+rVV10 single point with band energies, 2 runs (10 atoms, 30 k-points): 13 s (bands at 30 k-points) and 13 s (bands at 24 k-points) on 4 vCPUs (AMD EPYC).", "r²SCAN+rVV10+SOC single point with band energies (10 atoms, 24 k-points, bands at 14 k-points): 10 s on 16 vCPUs (AMD EPYC).", "Together these used 21 vCPU-minutes."]}}